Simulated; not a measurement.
{"film": "amorphous In–Ga–Zn oxide (In:Ga:Zn = 1:3:6)", "defect": "one added H", "method": "Plane-wave PAW DFT in VASP 6.6.1, with the potentials In_d, Ga_d_GW, Zn, O and H, at 450 eV, in a periodic amorphous cell of about 72 metal atoms, made self-consistent at the one k-point (¼, ¼, ¼). Each run begins with a rough one in PBEsol, which in a charged cell gives a BRMIX warning, as it starts from neutral atoms. Every run is a single point at a structure that r²SCAN relaxed in our DFT code, in a cell that a learned potential had quenched. A defect's structure is a minimum from a search about one site. It needn't be the lowest there, nor its charge the stable one. The cell has one defect for about 100 O, and a uniform background cancels any charge. Its O are matched to the perfect film's by the least movement, which also names any vacant site, and a distance from the defect is from the nearest of that site and its H. r²SCAN and LAK are meta-GGAs, and HSE06 is a screened hybrid. A quadrupole coupling, as NMR sees it, is C_Q = eQV_zz/h, where V_zz is the largest principal value in size of the electric field gradient at the nucleus, with the atoms at rest and no spin. η is that tensor's asymmetry, from 0 to 1, and near 1 the sign of C_Q means little. Q is 2.85783 for ²H, −25.58 for ¹⁷O, 772 for ¹¹⁵In, 107 for ⁷¹Ga and 122 for ⁶⁷Zn, in mb (Pyykkö, Mol. Phys. 116, 1328, 2018), the last good to 8%. The cores are frozen, so their polarisation is left out. The atoms described are any H, any hydroxyl's O, the nearest metal to any H on metal and, where electrons are trapped, the nearby metal or pair of metals whose spheres gain most s electrons in r²SCAN. Beside an H, those must also match the metals that hold the electrons in our DFT code. If that leaves no O or no metal, the most changed one is added, which is that within 4 Å whose 1s level the defect moves most, up or down. In, Ga and Zn count as bonded to O within 2.65, 2.35 and 2.5 Å, and to H within 2.45, 2.2 and 2.25, and H to O within 1.3.", "film's_making": "The film is modelled by 8 cubic, periodic and stoichiometric cells of 154 atoms, with no surface and no hydrogen of their own. A learned potential cooled each from a melt, at 10 K/ps from 1,900 to 700 K, at no pressure. r²SCAN relaxed the cells to zero pressure, though a cube keeps a shear stress of about 1 GPa, and aged them: it put a vacancy (neutral, and +2) or a proton at each O, or a hydride beside each metal atom, relaxed, undid that and relaxed again, and kept any form that was over 0.04 eV lower with no O–O or metal–metal bond. A wider search can still find lower ones. A sputtered or ALD film isn't made so, and its structure may differ.", "known_errors": "Against PySCF's r²SCAN with all electrons in 11 small molecules, the gradients at In, Ga and Zn were on average 10 to 12% too small with the usual potentials, and 2 to 4% with semicore ones, which free the next s and p shells. With either they were about 4% too small at O, and 3% too large at H. In four cells of amorphous InGaZnO₄, semicore potentials raised In's by 10%, Ga's by 9% and Zn's by 4%. No value here is corrected for that. In five defects' cells with the usual potentials, a cutoff of 600 eV or four k-points moved an element's in r²SCAN by under 1% on average. No larger cell was tried, and no second code has repeated a film.", "lab_check": "Against seven measured couplings of Zn, Ga and O in crystalline oxides and hydroxides, r²SCAN's median miss was 20%, which misses our bar of 15%, LAK's 20% and HSE06's 18%. r²SCAN's were 20 to 26% too small at three Ga, 43% at the one Zn, and up to 17% too large at three O. With semicore potentials, which we tried afterwards, its median miss was 18%. We found none at In or H, or in a film.", "series": "Quadrupole couplings: added H atoms in amorphous In–Ga–Zn oxide (In:Ga:Zn = 1:3:6)", "cell": {"name": "cell 5, site 107", "atoms_with_no_defect": "In7 Ga21 Zn42 O84", "side_Å": 12.36, "film's_density_g/cm³": 5.44}, "charge": "−1", "hydrogen_is": "a hydroxyl", "atoms_within_4_Å_of_the_defect_or_described_below,_by_their_numbers_in_this_cell,_xyz_in_Å": "H 154: 0.00 0.00 0.00; O 90: -0.85 0.49 -0.06; O 126: 0.93 -1.25 0.67; Ga 15: -2.23 -0.51 0.89; O 107: 1.47 1.91 -1.13; Zn 31: 1.76 1.81 0.93; Ga 23: 0.20 -2.76 -0.09; O 99: -1.83 -2.19 -0.04; Zn 39: -1.56 2.23 0.89; In 0: 0.58 -0.62 2.74; O 110: -1.51 -0.77 2.58; O 147: 0.19 2.48 1.92; O 75: 0.09 -2.58 -1.98; Ga 13: -0.03 2.85 -1.68; O 123: -3.13 1.09 0.31; O 146: 3.21 0.53 0.76; In 4: 3.00 -1.60 0.26; Zn 41: -1.85 -2.13 -2.01; Zn 44: -3.00 0.97 -1.63; O 145: -1.49 2.14 -2.55; O 88: 1.49 0.08 -3.46; Ga 25: 2.51 1.30 -2.56; O 91: -0.84 3.77 -0.28; Zn 65: 1.48 -1.85 -3.19; Zn 32: 2.25 0.77 4.17", "about_this_form": ["Its H is bonded as at charge +1, and metals nearby trap the two further electrons. Except in Ga-rich films with no In, such forms nearly always lie over their site's form at +1 in HSE06, even with the Fermi level at the conduction edge.", "The film doesn't go back once this defect is undone, so its changes include a lasting rearrangement."], "nuclei": [{"nucleus": "²H of atom 154", "is": "a hydroxyl's H", "neighbours_(and_how_many_O_each_metal_has)": "nearest O at 0.981 and 1.69 Å; its O has Ga at 1.96 Å (5 O), Zn at 2.11 Å (5 O)", "C_Q_MHz": {"r²SCAN": 0.236, "LAK": 0.235, "HSE06": 0.238}, "η": {"r²SCAN": 0.04, "LAK": 0.04, "HSE06": 0.04}}, {"nucleus": "¹⁷O of atom 90", "is": "a hydroxyl's O", "neighbours_(and_how_many_O_each_metal_has)": "Ga at 1.96 Å (5 O), Zn at 2.11 Å (5 O); H at 0.981 Å", "from_the_defect_Å": 0.98, "in_the_perfect_film": "Zn at 1.92 Å (4 O), Zn at 1.94 Å (5 O), Zn at 1.97 Å (5 O), Zn at 2.01 Å (5 O)", "moved_from_there_Å": 2.99, "in_the_perfect_film_in_r²SCAN": {"C_Q_MHz": 1.16, "η": 0.27}, "C_Q_MHz": {"r²SCAN": -4.82, "LAK": -5.0, "HSE06": -4.94}, "η": {"r²SCAN": 0.64, "LAK": 0.56, "HSE06": 0.66}}, {"nucleus": "¹¹⁵In of atom 0", "is": "a metal with a share of the trapped electrons", "neighbours": "O at 2.11, 2.19 and 2.19 Å; nearest metal Zn at 2.60 Å", "from_the_defect_Å": 2.87, "in_the_perfect_film": "O at 2.04, 2.08, 2.11, 2.13 and 2.35 Å; nearest metal Zn at 2.96 Å", "moved_from_there_Å": 0.48, "s_electrons_gained_in_r²SCAN": 0.18, "in_the_perfect_film_in_r²SCAN": {"C_Q_MHz": -138, "η": 0.77}, "C_Q_MHz": {"r²SCAN": -378, "LAK": -387, "HSE06": -402}, "η": {"r²SCAN": 0.29, "LAK": 0.27, "HSE06": 0.28}}, {"nucleus": "⁶⁷Zn of atom 32", "is": "a metal with a share of the trapped electrons", "neighbours": "O at 1.95, 2.01 and 2.04 Å; nearest metal In at 2.60 Å", "from_the_defect_Å": 4.8, "in_the_perfect_film": "O at 1.92, 1.94, 1.97 and 2.04 Å; nearest metal Zn at 2.68 Å", "moved_from_there_Å": 0.51, "s_electrons_gained_in_r²SCAN": 0.06, "in_the_perfect_film_in_r²SCAN": {"C_Q_MHz": 21.6, "η": 0.56}, "C_Q_MHz": {"r²SCAN": 19.1, "LAK": 19.7, "HSE06": 19.7}, "η": {"r²SCAN": 0.44, "LAK": 0.45, "HSE06": 0.47}}], "other_atoms_within_4_Å": {"columns": "the atom (and its neighbours), its distance from the defect in Å, C_Q in MHz in the perfect film in r²SCAN, the same here in r²SCAN, LAK and HSE06, and η here in r²SCAN", "rows": ["O 126 (In2Ga) 1.69 2.90 3.50 3.32 3.65 0.80", "Ga 15 (5 O, was 4 O) 2.46 -19.5 -11.5 -11.6 -12.1 0.63", "O 107 (Ga2Zn) 2.66 6.25 6.52 6.12 6.69 0.32", "Zn 31 (4 O, was 5 O) 2.69 -30.5 -26.0 -26.6 -27.2 0.71", "Ga 23 (5 O) 2.77 27.8 24.0 24.4 24.9 0.53", "O 99 (InGa2Zn) 2.86 -2.19 -1.41 -1.36 -1.48 0.66", "Zn 39 (5 O, was 4 O) 2.87 -18.4 21.4 21.8 21.6 0.27", "O 110 (InGaZn) 3.09 -3.84 3.81 3.46 4.01 0.67", "O 147 (Zn4, was InZn3) 3.14 -2.88 -1.80 -1.74 -1.82 0.90", "O 75 (GaZn3) 3.25 -2.92 -2.88 -2.78 -2.96 0.28", "Ga 13 (4 O) 3.30 -15.9 -15.9 -15.8 -16.5 0.64", "O 123 (GaZn3) 3.33 -2.63 2.26 2.20 2.31 0.58", "O 146 (InZn3) 3.34 2.07 -2.24 -2.11 -2.33 0.61", "In 4 (6 O) 3.40 115 86 86 92 0.98", "Zn 41 (4 O) 3.47 19.9 18.7 19.0 19.2 0.64", "Zn 44 (5 O) 3.55 6.0 -13.2 -13.6 -13.7 0.77", "O 145 (Ga2Zn) 3.65 4.72 4.61 4.38 4.73 0.85", "O 88 (Ga2Zn) 3.76 5.12 5.11 4.72 5.31 0.90", "Ga 25 (4 O) 3.81 13.5 12.3 12.2 12.7 0.35", "O 91 (InGaZn2) 3.87 -2.96 -2.32 -2.16 -2.48 0.81", "Zn 65 (4 O) 3.97 10.8 -9.9 -10.1 -10.3 0.93"]}, "run_times": ["r²SCAN ground state, with core levels and field gradients, in VASP, 2 runs (154 to 155 atoms): 445 to 549 s each on 16 vCPUs (AMD EPYC).", "LAK ground state, with core levels and field gradients, in VASP (155 atoms): 494 s on 16 vCPUs (Intel Xeon).", "HSE06 ground state, with core levels and field gradients, in VASP (155 atoms): 2,214 s on 16 vCPUs (AMD EPYC)."]}